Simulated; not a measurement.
{"fragment": "CH3NC", "formula": "C2H3N", "face": "Cu(111)", "about": "Part of a network of reactions for the thermal atomic layer deposition of Cu on itself. The slab was cut from the crystal at rev-vdW-DF2's lattice (a = 3.608 Å), and is 6.2 Å thick, with its lowest 50% of atoms held. In rev-vdW-DF2's tests of this slab with Cl, CO and an adatom, a finer k-mesh than the energies' moved an energy of adsorption by up to 0.02 eV (1.4%), a wider cell (where the site was the same) by 0.03 eV (2.2%), and more held layers by 0.04 eV (3.0%), where the percentages are of those energies' mean size.", "method": "Plane-wave PAW DFT. rev-vdW-DF2 made the structures and vibrations, from starts that learned potentials proposed, and r²SCAN+rVV10, optB88-vdW and RPBE are single points on those structures. optB88-vdW is close kin to rev-vdW-DF2, so their agreement shows little, and RPBE has no dispersion, so it binds large fragments too weakly. A star marks what is adsorbed. Each fragment is alone in its cell on a clean face, where a film that grows is crowded and rough. Energies are electronic, with no zero-point energy unless they say so. The slab is Cu64, with its lowest 32 atoms held, in a cell of 0.90 nm² by 25 Å, with a dipole correction. Its k-mesh is 2×2 shifted for structures and 4×4 shifted for energies, which are extrapolated from a Gaussian smearing of 0.2 eV. Each energy had a search for lower electronic states. rev-vdW-DF2's also tested for a magnet, and the other methods have spin only where it found one. Free molecules and solids were relaxed in rev-vdW-DF2 too, in cells and meshes of their own, and each method has one cutoff for them and the slab. Atoms count as bonded within 1.22 times the sum of their covalent radii plus 0.1 Å, and hollows of different stacking aren't told apart. Wavenumbers are with the slab held still, so by the reduced mass the stretch of a bond to one of its atoms is too low, by up to about half where that atom is much the lighter.", "search": "The learned potential PET-MAD relaxed 112 starts, which were made by docking it at random sites. It then tried 64 changes to the lowest. Another learned potential relaxed 144 more starts. DFT relaxed 5 of the proposed structures.", "known_errors": ["Against 9 binding energies of H, O and small molecules on Ru, Rh and Ir, derived from measurements, the mean absolute error was 0.33 eV (29% of the mean size) in rev-vdW-DF2, 0.49 (43%) in r²SCAN+rVV10, 0.33 (29%) in optB88-vdW and 0.29 (25%) in RPBE. In rev-vdW-DF2, all of them were too strong. RPBE's error is mostly that of NH₃ and two alkanes, which it binds too weakly or not at all. In rev-vdW-DF2, 7 differences between them of over 0.2 eV (0.61 on average) were 25% off, and 100% had the right sign. So rev-vdW-DF2 missed our pass mark (0.2 eV and 25%, with differences under 50% off and 85% right in sign). Trends between faces are barely tested. No measured case had a halogen, a precursor or a large ligand, or was on Mo or a compound.", "A random 75 early fragments were searched again, about three times as hard and from another seed. In rev-vdW-DF2 that found a state over 0.1 eV lower (3% of a mean formation energy) in 6 of them, by at most 0.8 eV. The larger ones among them had had about 50 to 65 starts on PET-MAD, where later ones have 112."], "formation_energy_eV": {"reaction": "2 CH4(g) + NH3(g) → CH3NC* + 4 H2(g)", "rev-vdW-DF2": 3.18, "r²SCAN+rVV10": 3.43, "optB88-vdW": 3.12, "RPBE": 3.96, "range": "0.84 eV, 25% of their mean size (0.31 eV without RPBE)", "signs": "agree"}, "in_rev-vdW-DF2": {"bonded": "C to 3 Cu", "bonds_to_the_slab_Å": {"C1–Cu(s)": [1.97, 2.07, 2.1]}, "own_bonds_Å": {"C1–N2": 1.21, "N2–C3": 1.43, "C3–H4": 1.1, "C3–H5": 1.11, "C3–H6": 1.1}, "bader_charge_e": -0.22, "bader_charges_e": {"C1": 0.5, "N2": -1.27, "C3": 0.4, "H4": 0.05, "H5": 0.05, "H6": 0.05}, "work_function_eV": {"clean": 5.02, "with_it": 4.13}, "d_band_centre_of_the_bonded_atoms_when_clean_eV": -2.44, "largest_move_of_a_slab_atom_Å": 0.1, "wavenumbers_cm-1": "45 61 86 128 163 233 241 347 959 1076 1093 1381 1412 1431 1867 2895 2990 3012", "poses_and_their_eV_above_it_on_the_structures_mesh": [["C to 3 Cu", 0.0], ["C to 3 Cu", 0.02], ["C to 1 Cu", 0.18]], "structure_Å": "C1 0.00 0.00 1.45; N2 -0.21 -0.09 2.64; C3 -1.14 -0.60 3.59; H4 -1.53 0.22 4.21; H5 -1.97 -1.10 3.07; H6 -0.64 -1.32 4.25; Cu(s) 1.22 0.74 0.09; Cu(s) -0.07 -1.50 0.03; Cu(s) -1.36 0.73 0.04"}, "run_times": ["a search for a fragment's poses with the learned potential PET-MAD (70 atoms): 413 s on 16 vCPUs (AMD EPYC).", "relaxations with a learned potential, and not DFT (70 atoms): 25 s on one shared H100.", "rev-vdW-DF2 relaxation of a slab, 6 runs (64 to 70 atoms): 33 to 132 s each on 16 vCPUs (AMD EPYC, Intel Xeon).", "rev-vdW-DF2 single point on a slab, with a search for lower electronic states, 3 runs (64 to 70 atoms): 22 to 408 s each on 16 vCPUs (AMD EPYC).", "r²SCAN+rVV10 single point on a slab, with a search for lower electronic states, 2 runs (64 to 70 atoms): 210 to 268 s each on 16 vCPUs (AMD EPYC).", "optB88-vdW single point on a slab, with a search for lower electronic states, 2 runs (64 to 70 atoms): 73 to 92 s each on 16 vCPUs (AMD EPYC, Intel Xeon).", "RPBE single point on a slab, with a search for lower electronic states, 2 runs (64 to 70 atoms): 50 to 163 s each on 16 vCPUs (AMD EPYC, Intel Xeon).", "rev-vdW-DF2 force constants of an adsorbate by finite differences in the DFT code (70 atoms): 1,389 s on 16 vCPUs (Intel Xeon)."]}